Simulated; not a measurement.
{"series": "The Si adatom on CoSi (B20)", "what_changes": "the face", "about": "These values are gathered from the members' own records, and the series may have further members that aren't given here. A pair of members is compared in the methods that have both. The methods disagree on it if two put it in opposite orders, each by more than any stated margin, and it's otherwise too close to tell if one is within that margin. Signs are counted likewise. A percentage is null where the mean size is within the margin. Agreement between methods doesn't show that they're right.", "quantities": [{"quantity": "its migration barrier in the easiest direction, in eV", "methods_and_checks": ["Plane-wave DFT, on the structures of each member's meta-GGA, which began from a learned potential's search. PBEsol and RPBE are single points. A migration barrier is the highest saddle of the lowest route found on which the defect advances without end, over the lowest form that has the same atoms, which needn't lie on that route. The faces are bare and relaxed, and are ideal cuts unless a note says otherwise. A plane's energy here is the mean of an ideal cut's two sides, so a single face of another plane can be lower. This method missed its lab check. The main method differed from 11 measured barriers of a metal's own adatom, on faces of Al, Cu, Ir, Rh and W, by 22% on average (9 too high), and gave no value for 1 more. Our limit for passing is 20%. Vacancies, formation energies and compounds' faces are unchecked."], "members": [{"member": "(100)"}, {"member": "(110)"}, {"member": "(111)"}, {"member": "(201)"}, {"member": "(210)"}]}, {"quantity": "its activation energy in the easiest direction, with its effective formation from the bulk at the exact composition, in eV", "methods_and_checks": ["Plane-wave DFT, on the structures of each member's meta-GGA, which began from a learned potential's search. PBEsol and RPBE are single points. A migration barrier is the highest saddle of the lowest route found on which the defect advances without end, over the lowest form that has the same atoms, which needn't lie on that route. The faces are bare and relaxed, and are ideal cuts unless a note says otherwise. A plane's energy here is the mean of an ideal cut's two sides, so a single face of another plane can be lower. This method missed its lab check. The main method differed from 11 measured barriers of a metal's own adatom, on faces of Al, Cu, Ir, Rh and W, by 22% on average (9 too high), and gave no value for 1 more. Our limit for passing is 20%. Vacancies, formation energies and compounds' faces are unchecked."], "members": [{"member": "(100)"}, {"member": "(110)"}, {"member": "(111)"}, {"member": "(201)"}, {"member": "(210)"}]}]}